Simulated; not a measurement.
{"material": "amorphous La₂Hf₂O₇", "defect": "interstitial Li", "method": "These results are calculated by density functional theory, in the hybrid HSE06 unless a key names another functional. The film is modelled by 6 periodic cells, with no surface, which were chosen from 8 for a low energy and a wide gap. First the learned potential PET-MAD-S 1.6 quenched them from the melt at about 80 K/ps, with springs to keep hot anions from pairing. r²SCAN then aged each by keeping whichever of over 100 local disturbances lowered it, and r²SCAN+rVV10 relaxed it to zero stress. Plain r²SCAN then relaxed its atoms once more. Each site is a random hollow of a cell. The film only relaxes about the defect, and isn't melted or annealed with it, so an impurity that was there during growth may be bonded otherwise. The search can move the defect by a bond or more, and to another place at each charge. Our plane-wave PAW DFT code relaxed each charge at fixed volume and spin, first in r²SCAN (500 eV) from distorted starts and from the neighbouring charges' structures, and then in HSE06 (450 eV) from the best of those, at Γ. Spin–orbit coupling and zero-point motion are left out. Charged cells have Kumagai and Oba's correction, and vertical levels that of Gake et al., both in our own code, with the film's dielectric constants from perturbation theory in r²SCAN, at Γ in one to three of its cells.", "known_error": "In our tests, mostly on vacancies, H and main-group guests in oxides and nitrides, a site's thermodynamic level in HSE06 moved by 0.05 eV in VASP at the same structures (root mean square), by 0.2 in a cell four times as large, and by 0.2 with 60% more starts, which moved a mean of six sites by 0.1. Most hardly moved, and a few by 1 eV or more. Those starts moved HSE06's vertical levels by 0.4 eV, and formation energies in both HSE06 and r²SCAN by 0.2, apart from two sites in Si₃N₄. Where we compared them, HSE06's gaps of such cells lay from about 1.5 eV under measured ones (SiO₂ and AlN) to about 1 over (Nb₂O₅), so whether a level near an edge is in a real film's gap isn't settled.", "check_against_measurements": "In HSE06, eleven vertical levels in amorphous oxides were 0.9 eV from measured absorption, photoemission and detrapping energies (root mean square), which misses our bar of 0.6, though an absorption also has the attraction that these leave out. The error in a change was 1.2 eV, against 2.1 for predicting none. HSE06's thermodynamic levels in two silicate glasses failed against redox potentials in melts: under 80% of pairs were in order, and changes were worse than predicting none. A melt compensates each charge and these cells don't, and the errors follow the defect's charge, by about 1 eV for each unit.", "definitions": "A level is the Fermi level at which two relaxed charges are equal in energy, whatever barrier lies between them. A vertical level keeps the atoms of its first charge, and has no attraction between electron and hole. Each method's edges are its own highest filled and lowest empty levels of the same cell with nothing added. They can be tail states, and they and the film's own traps can lie on the miscoordinated atoms that a fast quench leaves. U is the level at which a charge gains an electron less that at which it loses one. It is given only at sites where every carrier is on or beside the defect, and the spin on the Li changes in both steps with no bond between anions made or broken, so its mean needn't be the difference of the mean levels. A carrier counts as spread if under about half of it lies in a sphere of 15 atoms' volume. So small a cell can't hold a shallow, hydrogen-like state. A state with no unpaired electron is spin-restricted. Each method has its own state of each charge, which is the lowest that it found, except that one with a spread carrier has to be 0.7 eV lower to count, and one with a carrier trapped elsewhere 0.5 eV. Charges that weren't tried can be lower, as the film itself can trap further carriers. A bond is any contact within 0.45 Å of the covalent radii's sum that no third atom bridges at over 80°. Formation energies have the Fermi level at the method's own valence edge, and exchange atoms with bcc Li. They leave out what the glass itself gained, where undoing the defect shows a gain. If the Li held all the change, its formal valence would be the charge. An atom's spin or share is that in its Voronoi cell.", "charges_tried": ["+1", "0"], "site": "3 of 6", "place_angstrom": [3.02, 9.16, 8.75], "the_host_cells_atoms_by_number_of_bonds_in_r2scan": {"Hf": {"5": 3, "6": 16, "7": 1}, "La": {"5": 1, "6": 3, "7": 7, "8": 8, "9": 1}, "O": {"3": 20, "4": 47, "5": 3}}, "structure_before_relaxing_made_from_the_r2scan_host": {"lattice_angstrom": [[11.878, 0.213, 0.035], [0.215, 11.761, 0.107], [0.031, 0.102, 11.601]], "positions_angstrom": {"Hf1": [8.32, 0.22, 1.72], "Hf2": [8.9, 5.42, 9.93], "Hf3": [9.6, 3.2, 1.26], "Hf4": [8.86, 8.99, 3.37], "Hf5": [3.09, 10.81, 6.84], "Hf6": [11.25, 7.83, 5.2], "Hf7": [8.63, 0.11, 5.78], "Hf8": [8.34, 3.37, 7.38], "Hf9": [8.2, 1.29, 10.08], "Hf10": [3.01, 11.13, 1.53], "Hf11": [10.87, 5.51, 7.36], "Hf12": [6.69, 7.65, 9.82], "Hf13": [4.72, 1.98, 1.8], "Hf14": [6.96, 2.97, 3.93], "Hf15": [0.87, 2.73, 1.65], "Hf16": [2.46, 3.64, 7.59], "Hf17": [12.36, 8.85, 8.2], "Hf18": [5.81, 8.55, 2.03], "Hf19": [3.46, 4.99, 1.31], "Hf20": [4.3, 4.86, 4.51], "La21": [11.92, 11.23, 11.11], "La22": [5.7, 1.19, 7.35], "La23": [5.98, 11.13, 4.28], "La24": [7.05, 5.65, 1.49], "La25": [11.6, 6.52, 1.8], "La26": [3.09, 8.28, 11.35], "La27": [5.18, 4.05, 9.68], "La28": [0.02, 12.08, 7.2], "La29": [9.1, 9.24, 11.42], "La30": [11.3, 2.83, 9.51], "La31": [7.27, 6.34, 5.54], "La32": [2.79, 1.07, 9.82], "La33": [2.66, 8.25, 4.17], "La34": [1.42, 5.57, 10.1], "La35": [-1.32, 3.19, 4.52], "La36": [8.71, 8.99, 7.62], "La37": [4.11, 7.35, 7.68], "La38": [5.72, 10.82, 10.55], "La39": [2.62, 1.7, 4.64], "La40": [11.44, -0.19, 3.33], "O41": [7.03, 1.4, 5.2], "O42": [1.76, 3.27, 9.64], "O43": [10.84, 7.6, 7.4], "O44": [2.39, 10.52, -0.37], "O45": [8.33, 1.93, 0.34], "O46": [7.36, 10.03, 2.22], "O47": [9.73, 1.57, 2.54], "O48": [10.02, 0.65, 9.77], "O49": [0.94, 5.0, 7.61], "O50": [10.21, 10.87, 1.39], "O51": [0.65, 0.71, 9.46], "O52": [1.02, 7.27, 0.22], "O53": [3.57, 5.73, 11.05], "O54": [6.6, 7.38, 7.77], "O55": [8.24, 3.83, 5.38], "O56": [6.61, 1.35, 2.47], "O57": [8.28, 1.33, 7.6], "O58": [9.63, 7.95, 1.83], "O59": [4.84, 8.41, 9.79], "O60": [9.13, 5.0, 0.32], "O61": [3.68, 9.11, 6.22], "O62": [1.93, 9.9, 2.62], "O63": [4.82, 9.22, 3.61], "O64": [3.64, 5.18, 8.39], "O65": [3.09, 3.83, 5.69], "O66": [1.45, 10.37, 8.0], "O67": [6.83, 5.65, 10.36], "O68": [10.8, 9.4, 4.0], "O69": [7.43, 9.58, 9.54], "O70": [8.7, 3.3, 9.53], "O71": [5.19, 3.88, 1.0], "O72": [4.59, 9.8, 0.91], "O73": [10.36, 1.11, 5.24], "O74": [10.9, 5.29, 9.55], "O75": [10.77, 5.75, 5.37], "O76": [11.31, 2.68, 0.22], "O77": [8.23, 3.85, 2.61], "O78": [10.13, 10.65, 6.89], "O79": [1.21, 0.68, 1.27], "O80": [7.32, 10.61, 6.35], "O81": [3.87, 0.41, 2.86], "O82": [4.89, 2.86, 3.86], "O83": [4.78, 6.4, 5.62], "O84": [0.61, 7.05, 3.71], "O85": [8.97, 8.03, 5.23], "O86": [11.13, 9.45, 9.7], "O87": [3.12, 5.68, 3.22], "O88": [3.99, 2.48, 8.36], "O89": [1.44, 4.62, 0.89], "O90": [6.41, 3.6, 7.66], "O91": [7.94, 11.42, 11.49], "O92": [1.64, 11.42, 5.45], "O93": [8.78, 5.41, 7.77], "O94": [8.81, 7.41, 9.81], "O95": [6.26, 4.95, 3.9], "O96": [1.96, 7.69, 9.03], "O97": [2.93, 2.95, 2.04], "O98": [4.73, 6.87, 1.54], "O99": [4.23, 11.32, 8.5], "O100": [11.12, 4.16, 2.37], "O101": [0.59, 2.06, 3.55], "O102": [10.52, 3.43, 7.15], "O103": [0.98, 8.34, 6.09], "O104": [6.22, 1.19, 9.64], "O105": [4.39, 12.73, 11.95], "O106": [6.98, 8.09, 11.87], "O107": [1.58, 1.91, 6.97], "O108": [7.24, 7.52, 3.21], "O109": [8.74, 11.14, 3.92], "O110": [4.19, 0.26, 5.72], "Li111": [3.02, 9.16, 8.75]}}, "gap_in_hse06_ev": 5.34, "gap_in_r2scan_ev": 4.25, "levels": [{"charges": "+1/0", "above_valence_edge_in_hse06_ev": 4.51, "below_conduction_edge_in_hse06_ev": 0.83, "above_valence_edge_in_r2scan_ev": 3.71, "notes_on_hse06": ["Here a carrier lies mainly on the film's atoms beyond the defect's first neighbours at charge 0, in a trap that the film has anyway or that the defect made."]}], "states_in_hse06": [{"charge": "+1", "unpaired_electrons": 0, "lowest_of_the_charges_tried_at_fermi_levels": "below 4.51 eV", "formation_energy_in_r2scan_ev": -3.73, "correction_included_in_hse06_ev": 0.11, "bonds_of_the_added_Li": "O at 1.86, O at 1.90, O at 1.95, O at 2.39 Å", "unpaired_electrons_tried_in_either_method": [0], "starts": {"HSE06": 1, "r²SCAN": 7}, "largest_force_ev_per_angstrom": 0.006, "relaxed_positions_of_atoms_that_moved_over_0.15_angstrom": {"La26": [3.2, 8.14, 11.52], "La32": [2.79, 1.22, 9.95], "O44": [2.46, 10.41, -0.46], "O79": [1.36, 0.74, 0.96], "O99": [4.05, 11.28, 8.58], "O101": [0.59, 1.93, 3.45], "O107": [1.41, 2.07, 6.82], "Li111": [2.78, 10.04, 9.37]}}, {"charge": "0", "unpaired_electrons": 1, "carriers": "some trapped elsewhere in the film", "lowest_of_the_charges_tried_at_fermi_levels": "above 4.51 eV", "formation_energy_in_r2scan_ev": -0.02, "bonds_of_the_added_Li": "O at 1.85, O at 1.91, O at 1.94 Å", "atoms_with_most_spin": [{"atom": "Hf12", "spin": 0.24, "from_the_added_atom_angstrom": 4.6, "bonds": "O at 2.07, O at 2.11, O at 2.12, O at 2.13, O at 2.14, O at 2.16 Å"}, {"atom": "La27", "spin": 0.24, "from_the_added_atom_angstrom": 6.2, "bonds": "O at 2.28, O at 2.38, O at 2.47, O at 2.50, O at 2.54, O at 3.09 Å"}, {"atom": "La37", "spin": 0.15, "from_the_added_atom_angstrom": 3.5, "bonds": "O at 2.30, O at 2.35, O at 2.36, O at 2.52, O at 2.52, O at 2.63 Å"}], "other_minima": [{"uncorrected_energy_over_this_in_hse06_ev": 0.84, "unpaired_electrons": 1, "carriers": "on or beside the defect"}], "unpaired_electrons_tried_in_either_method": [1], "starts": {"HSE06": 3, "r²SCAN": 15}, "largest_force_ev_per_angstrom": 0.029, "relaxed_positions_of_atoms_that_moved_over_0.15_angstrom": {"La26": [3.2, 8.15, 11.49], "La27": [5.12, 4.34, 9.58], "La32": [2.83, 1.28, 9.97], "La35": [-1.18, 3.15, 4.61], "O54": [6.67, 7.51, 7.69], "O59": [4.79, 8.58, 9.79], "O64": [3.44, 5.26, 8.34], "O67": [6.89, 5.63, 10.5], "O77": [8.11, 3.84, 2.52], "O79": [1.37, 0.75, 0.94], "O99": [4.03, 11.33, 8.58], "O101": [0.6, 1.91, 3.43], "O107": [1.28, 2.15, 6.72], "Li111": [2.79, 10.07, 9.38]}}]}